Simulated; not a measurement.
{"formula": "LiTl2IrO6", "space_group": "C2/m", "property": "magnetic ground state among collinear orders", "method": {"name": "r²SCAN", "program": "dft", "known_error": "On oxides and halides that come out as metals without a U in our tests, it told rightly whether a magnet has a net moment or is an antiferromagnet in 25 of 44, and gave moments to 32 of 38 that have no magnetic order. Its competing phases and elements may have used any of our builds. Put on one zero, their energies agreed within 0.13 meV per atom in nine of ten, but about one magnetic run in fifty ended in another state."}, "notes": ["The moments are spins alone, and a site's is that within a sphere whose radius is about 0.4 of its atom's shortest bond. That holds only a third to three quarters of a 4d or 5d ion's spin.", "A label such as O2 counts that element's sites, in the structure's order.", "The values with spin–orbit coupling rest on a further run, with no atom moved and the spins started along c. All the others leave it out.", "Without a U, r²SCAN can turn an insulating oxide or halide with moments into a metal.", "The magnetic orders were compared without spin–orbit coupling, which is strong on Ir, and can change which is lowest.", "r²SCAN can give a metal moments that are too large, or that the real one lacks, and can choose the wrong order."], "caution": "Some of these results are doubtful; see the notes after them.", "values": {"magnetic_order": "ferromagnetic", "kind_of_order_is_decided_in_this_method": false, "net_moment_μB_per_formula_unit": 1.91, "magnetisation_T": 0.19, "site_moments_μB": {"Ir": 0.8, "O2": 0.1, "O1": 0.15}, "spin_polarisation_at_fermi_level_percent": -11, "with_spin_orbit": {"sizes_of_spin_moments_μB": {"Ir": 0.68}, "net_spin_moment_μB_per_formula_unit": 1.62}, "without_it_on_the_same_k_points": {"sizes_of_spin_moments_μB": {"Ir": 0.8}, "net_spin_moment_μB_per_formula_unit": 1.9}, "list_of_orders_from_another_structure_or_filling": [{"order": "parallel spins", "energy_meV_per_magnetic_atom": 0}, {"order": "spins opposed in all of the Ir–Ir pairs at 5.48 Å", "energy_meV_per_magnetic_atom": 0.7}, {"order": "spins opposed in 1/6 of the Ir–Ir pairs at 5.48 Å", "energy_meV_per_magnetic_atom": 19.6}, {"order": "spins opposed in 1/3 of the Ir–Ir pairs at 5.48 Å", "energy_meV_per_magnetic_atom": 44}]}, "structure": {"cell": {"a": 9.529, "b": 5.497, "c": 5.421, "beta": 122.38}, "sites": [["Li", "2a", 0, 0, 0], ["Tl", "4i", 0.2561, 0, 0.7894], ["Ir", "2d", 0, 0.5, 0.5], ["O", "4i", 0.275, 0, 0.4105], ["O", "8j", 0.0693, 0.258, 0.8068]], "relaxed_in": "r²SCAN", "starting_structure": "a calculated one from the Alexandria database"}, "ground_state": {"method": "r²SCAN", "program": "dft", "energy_above_hull_meV_per_atom": 44}, "notes_on_the_results": {"notes": ["By their coarse meshes of k-points, the list's energies can be several meV off.", "The runs in the list of orders had another structure, spin state or filling of the orbitals than the ground state, so their energies don't measure the coupling of its spins.", "The polarisation is averaged over about 0.1 eV, and is negative since it favours the minority spin.", "The crystal's relaxation began in space group R-3 with 10 atoms in the primitive cell, and didn't keep that symmetry.", "The magnetic order is undecided, since the lowest states are too close to rank with confidence. One of them has opposed spins and no net moment, and the values are for another.", "This is the lowest state found from six collinear starts. The list's distances and energies, per Ir, are from rougher runs with fewer k-points, on the structure to which parallel spins first relaxed. With the two compared states relaxed and with the full k-points, the best other state (spins opposed in 1/6 of the pairs at 5.48 Å) lies within 0.1 meV per Ir of it. The best other state turns over less often than the simplest orders do, as with two layers up and two down, or unevenly, as with one spin in four. Against parallel spins, the lowest of the simplest lies at +44 meV per Ir in the rougher runs. The list leaves out further states, from +54 up.", "Parallel spins gain 65 meV per Ir by a distortion that changes the crystal's symmetry, to which an opposed order led, and the comparison allows for that."]}}